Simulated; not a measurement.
{"formula": "As2O3", "space_group": "P2_1/c", "property": "relaxed structure and ground state", "method": {"name": "revPBE", "program": "dft", "in_general": "The crystal is relaxed with density functional theory in a plane-wave PAW code, using revPBE, a GGA functional, with spin. DFT starts from a learned potential's guess (PET-MAD or PET-OMat) where that lies near the starting structure, and from the starting structure too where the guess goes far. A few collinear magnetic orders are tried wherever a moment survives, and the relaxation keeps the starting symmetry unless such an order lowers it. All this is at 0 K, for perfectly ordered crystals, without zero-point energy, spin–orbit coupling, a Hubbard U or long-range dispersion forces."}, "caution": "Some of these results are doubtful; see the notes after them.", "structure": {"cell": {"a": 4.796, "b": 17.613, "c": 7.539, "beta": 126.68}, "sites": [["As", "4e", 0.1138, 0.1781, 0.1015], ["As", "4e", 0.2807, 0.1391, 0.7457], ["O", "4e", -0.0019, 0.6466, 0.6656], ["O", "4e", 0.1335, 0.22, 0.5618], ["O", "4e", 0.3335, 0.6731, 0.49]], "relaxed_in": "revPBE", "starting_structure": "a measured one from the Crystallography Open Database", "before_relaxation": {"space_group": "P2_1/c", "cell": {"a": 4.53, "b": 12.99, "c": 6.698, "beta": 128.56}, "sites": [["As", "4e", 0.1459, 0.1496, 0.1416], ["As", "4e", 0.2846, 0.1017, 0.7423], ["O", "4e", 0.01, 0.6025, 0.6613], ["O", "4e", 0.1271, 0.219, 0.5647], ["O", "4e", 0.3156, 0.6381, 0.4608]]}}, "values": {"volume_Å3_per_atom": 25.54, "density_g_per_cm3": 2.57, "formation_energy_eV_per_atom": -1.089, "band_gap_eV": 4.37, "least_direct_gap_eV": 4.43, "magnetic_order": "none"}, "measured": ["Measured at an unlisted temperature: a = 4.530 Å, b = 12.990 Å, c = 6.698 Å and β = 128.56° (Pertlik, Monatshefte für Chemie - Chemical Monthly, 1978; COD 9009693). The relaxed volume is 65.7% larger. In the measured cell, the relaxed fractional coordinates put every atom within 0.58 Å of its measured place."], "notes_on_the_results": {"notes": ["Relaxed As₂O₃: space group P2_1/c, 20 atoms in the primitive cell, 25.54 Å³ per atom, 2.57 g/cm³", "Neighbours: As1 has 3 O (1 at 1.82 and 2 at 1.83 Å) [AsO₃ trigonal pyramid]. As2 has 3 O (1 at 1.81, 1 at 1.82 and 1 at 1.83 Å) [AsO₃ trigonal pyramid]. O1 has 2 As at 1.82 and 1.83 Å (129° apart). O2 has 2 As at 1.81 and 1.83 Å (133° apart). O3 has 2 As at 1.82 and 1.83 Å (129° apart).", "The strongest bonds, judged by their lengths, form layers, and the shortest contact between those is O–O at 5.74 Å.", "DFT ends in this structure from a learned potential's guess, which lay near the starting structure.", "Formation energy: −1.089 eV per atom, from grey As (space group R-3m) and O₂ molecules.", "Magnetism: no moments survive from a start with parallel spins.", "Band gap (revPBE): 4.37 eV, indirect, from Γ to a point near k = (0.21, 0.01, −0.57). The least direct gap is 4.43 eV, at Γ. Here k is in the reciprocal axes of the conventional cell."], "on_the_method": {"caveats": ["Its layers, chains or molecules are all but unbound in this functional, so its volume probably depends on where the relaxation stopped."]}}, "run_times": {"this_calculation": ["revPBE single point (20 atoms, 30 k-points, spin-polarised): 65 s on 4 vCPUs (Intel Xeon).", "revPBE relaxation, unconverged (20 atoms, 30 k-points, 31 steps): 12 min on 4 vCPUs (Intel Xeon).", "revPBE relaxation (20 atoms, 18 k-points, 7 steps): 63 s on 4 vCPUs (AMD EPYC).", "revPBE relaxation (20 atoms, 84 k-points, 2 steps): 10 s on 16 vCPUs (AMD EPYC).", "revPBE single point with band energies, 2 runs (20 atoms, 18 k-points): 8 s (bands at 42 k-points) and 9 s (bands at 57 k-points) on 16 vCPUs (AMD EPYC).", "revPBE single point with band energies (20 atoms, 18 k-points, bands at 27 k-points): 18 s on 4 vCPUs (AMD EPYC).", "Together these used 64 vCPU-minutes."]}}